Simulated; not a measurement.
{"material": "amorphous SiO₂/largely crystalline HfO₂ with an oxide layer of 50% Tc and 50% Y, at 3.6×10¹⁴ cations/cm²", "family": "thinner and thicker dipole layers between amorphous silica and largely crystalline hafnia", "design": {"dopant": "Tc", "codopant": "Y", "share": 50, "cations": 4}, "added_cations_1e14_per_cm2": {"Tc": 1.81, "Y": 1.81}, "method": "Learned potentials made this structure. NEP89 quenched the two films, and PET-MAD relaxed them, and then, with every mass set to 25 u, melted the middle of the stack at 5000 K, held it at 3200 K for 4.5 ps, cooled it to 1400 K in 9 ps and then to 100 K, and relaxed it. r²SCAN at 500 eV (PAW, Γ point, dipole correction) then relaxed it for up to 12 steps, towards 0.12 eV/Å. Atoms tagged 0 stayed where the potentials put them, and those tagged 2 moved as one body. The undoped stacks' and crystalline oxides' values were calculated beforehand in the DFT code, with the same PAW files. A threshold shift is the vacuum step of a blank, which is the same stack with a layer of HfO₂, less this stack's. In trials with Tc alone, at eight cations a cell, no chain of bonds joined the silica to the hafnia in 8 of 11 cells. The shift of such a cell is that of two separate faces with the oxide between them, and not of a bonded gate stack. The blank's layer has as many cations as this one. What HSE06 adds to the blank is taken from a blank with eight. No cell was tested for whether bonds still join the silica to the hafnia.", "check_against_measurements": "At this dose the method failed its check. With La, Al and Y, mean shifts from the blank were 0.165 V off, where predicting no shift gives 0.166, though the three came out in the measured order. From the stack with no layer, which wasn't the check's zero, they were 0.05 V off. The measured values were interpolated or scaled from other doses, and the other elements and quantities are unchecked at this one. No measured shift was compared for Tc. Measured with Y alone, in other stacks: −0.14 V for 0.1 nm of its oxide, and −0.22 V for 0.7 nm (Zheng et al., IEEE Transactions on Electron Devices, 2022).", "limits": "There is no silicon channel, gate metal or fixed charge, and the layer was put at the interface by hand. The potentials have no explicit long-range electrostatics. PET-MAD's energies favour large dipoles more than r²SCAN's do, so it probably exaggerates differences between layers. The slab's free faces can set its gap. The melt's height is fixed by an assumed volume for each oxide, which the added thickness mostly repeats.", "note": "This is one small glass. Its step scatters from glass to glass by 0.6 to 1.2 V, depending on the layer, so only the mean of many is a prediction. A state's shares are as the DFT code divides it among the atoms, and another division would give other shares.", "zero_of_the_shifts": "The blank only adds HfO₂ to HfO₂, which should shift nothing, yet its vacuum step lies 0.21 ± 0.05 V from that of the stack with no layer, for an unknown cause. So the zero of these shifts is unsure by about that much, and those from the blank were mostly more negative than the measured ones.", "threshold_shift_of_all_cells_V": {"mean": -0.266, "standard_error": 0.083, "cells": 114, "mean_from_the_stack_with_no_layer": -0.044}, "r2SCAN": {"vacuum_step_hafnia_less_silica_eV": -1.231, "slab_gap_eV": 1.111, "highest_filled_state_shares": {"O": 0.95, "Si": 0.0, "Hf": 0.04, "Y": 0.0, "Tc": 0.0}, "lowest_empty_state_shares": {"O": 0.46, "Si": 0.0, "Hf": 0.02, "Y": 0.01, "Tc": 0.51}, "threshold_shift_V": -0.34, "largest_force_left_eV_per_angstrom": 0.063, "dopants": {"Tc": {"effective_coordination_number": 4.01, "oxygen_bond_angstrom": 1.735, "share_of_its_oxygens_on_Si": 0.11, "share_of_its_oxygens_on_Hf": 0.56}, "Y": {"effective_coordination_number": 5.9, "oxygen_bond_angstrom": 2.305, "share_of_its_oxygens_on_Si": 0.21, "share_of_its_oxygens_on_Hf": 0.79}}, "Si_O_Si_bridges": 43, "oxygens_on_one_Si": 10, "O_O_bonds": 0}, "structure_from_the_learned_potentials": {"cell_angstrom": [10.5, 10.5, 29.0], "elements": "O O O O O Si Si O O O O O O O Si O O Si O O O Si Si Si Si O O Si O O O Si O Si O O O O O O O Si O O O Si O Si O O Si Si O O Si O Si O O Si Si O O O Si O Si O O Si O Si Hf Hf Hf Hf Hf O O O O Hf O O Hf O Hf Hf Hf O O O O Hf O Hf O O O O O O O O O O O O O O O Hf Hf O Hf O Hf O O O Hf O Hf O O O O Hf O Hf O Hf Hf Hf O O O O O O O O O Hf O Y O O Tc O O Tc O O O O O Y", "tags": "11101111001111100001111010001011000001101101100001000001001011000110000121212121212221212211122211122221221121121221221211112211111121221221221111111111111111", "positions_angstrom": [[5.885, 8.773, 14.244], [2.559, 7.496, 10.596], [2.425, 4.87, 10.179], [6.349, 4.383, 5.942], [6.881, 8.962, 9.438], [2.14, 4.954, 13.909], [3.131, 6.053, 11.112], [4.771, 6.024, 11.216], [3.03, 7.819, 6.294], [0.044, 4.913, 8.673], [2.719, 10.102, 10.66], [10.288, 0.304, 10.19], [0.153, 9.918, 16.005], [7.294, 4.9, 11.354], [5.509, 10.299, 13.831], [4.617, 9.996, 6.463], [5.6, 1.878, 5.948], [1.66, 4.864, 8.729], [2.139, 3.711, 7.697], [2.634, 5.777, 12.624], [7.912, 10.09, 11.548], [7.721, 3.406, 10.954], [2.508, 8.833, 9.659], [7.954, 4.515, 6.206], [6.376, 6.177, 10.929], [3.749, 8.804, 8.643], [10.024, 2.492, 7.628], [2.183, 3.877, 6.076], [6.498, 2.8, 10.127], [4.959, 3.397, 8.022], [4.738, 10.47, 12.374], [1.769, 2.025, 13.531], [3.728, 3.622, 5.646], [8.817, 10.15, 6.343], [9.662, 0.844, 5.611], [1.021, 2.878, 5.48], [1.15, 9.013, 8.641], [4.98, 2.654, 15.321], [6.446, 6.34, 9.321], [2.187, 6.271, 8.134], [9.018, 5.246, 17.49], [3.898, 1.524, 15.732], [5.723, 0.973, 8.421], [9.355, 8.438, 10.056], [6.754, 0.788, 13.914], [6.803, 7.678, 8.493], [1.872, 5.429, 5.667], [10.202, 9.527, 9.125], [5.679, 7.827, 7.324], [2.433, 1.69, 14.984], [5.149, 3.364, 6.394], [10.038, 2.383, 6.0], [9.385, 9.998, 7.844], [8.171, 4.303, 7.822], [5.798, 0.552, 6.839], [4.167, 1.765, 10.25], [9.48, 3.697, 8.57], [8.848, 3.365, 5.46], [2.837, 1.709, 12.37], [4.233, 8.568, 7.129], [7.865, 8.733, 10.729], [9.079, 3.239, 10.049], [7.244, 10.468, 6.459], [8.555, 5.945, 5.69], [9.135, 7.288, 6.409], [3.449, 8.038, 17.28], [5.285, 2.289, 9.212], [8.223, 7.359, 7.768], [0.26, 7.228, 6.587], [1.817, 6.752, 6.622], [8.934, 8.699, 5.608], [3.653, 0.721, 11.402], [0.877, 1.353, 23.104], [4.677, 4.867, 19.432], [3.471, 3.103, 22.019], [7.58, 6.728, 18.066], [8.72, 6.603, 21.995], [3.509, 3.145, 19.922], [2.355, 4.852, 21.723], [9.218, 1.619, 15.147], [7.6, 4.854, 21.711], [2.878, 8.395, 19.156], [4.842, 3.107, 23.492], [7.284, 10.097, 23.529], [6.136, 1.351, 23.115], [8.836, 10.028, 19.884], [3.472, 6.605, 22.016], [9.425, 0.811, 11.882], [8.718, 10.103, 21.994], [2.029, 3.1, 23.54], [3.751, 1.435, 17.352], [9.358, 9.776, 13.581], [4.0, 5.069, 17.519], [6.137, 4.853, 23.112], [10.086, 3.102, 23.47], [0.881, 4.85, 23.105], [0.889, 2.775, 19.005], [1.206, 5.985, 14.819], [3.214, 4.586, 15.068], [4.882, 1.359, 21.533], [4.882, 8.353, 21.532], [7.285, 6.603, 23.526], [2.027, 6.603, 23.532], [6.366, 0.907, 18.476], [7.601, 8.352, 21.708], [10.129, 1.356, 21.514], [6.337, 8.509, 17.896], [6.282, 4.599, 13.995], [10.129, 8.357, 21.516], [9.434, 7.039, 15.532], [1.226, 7.21, 18.931], [6.138, 8.35, 23.11], [5.32, 4.754, 15.59], [7.285, 3.104, 23.528], [0.881, 8.354, 23.103], [5.839, 3.161, 19.231], [3.47, 10.106, 22.015], [4.841, 10.106, 23.487], [6.401, 5.772, 19.205], [2.026, 10.104, 23.536], [10.409, 1.216, 19.384], [9.022, 6.606, 19.838], [4.462, 1.5, 19.205], [3.691, 10.158, 19.817], [10.088, 6.604, 23.47], [4.841, 6.604, 23.492], [0.968, 5.213, 17.134], [7.728, 9.981, 18.156], [3.634, 6.664, 19.892], [2.736, 6.167, 16.508], [0.441, 1.224, 13.114], [10.177, 8.325, 19.447], [8.718, 3.104, 21.996], [7.492, 2.71, 18.269], [2.353, 1.355, 21.72], [10.129, 4.851, 21.518], [8.847, 3.136, 19.759], [2.356, 8.357, 21.722], [4.879, 4.858, 21.532], [6.53, 6.456, 16.333], [10.085, 10.109, 23.469], [7.6, 1.352, 21.717], [4.254, 6.703, 15.27], [5.373, 8.121, 16.033], [7.187, 7.471, 11.534], [7.278, 2.771, 14.411], [1.379, 3.611, 13.462], [7.022, 3.588, 16.575], [9.28, 10.41, 15.177], [7.871, 9.837, 16.058], [0.995, 9.924, 19.234], [10.036, 5.53, 15.932], [8.962, 8.316, 17.887], [8.954, 1.194, 17.894], [4.49, 0.073, 15.162], [9.446, 4.289, 14.952], [8.222, 2.496, 12.214], [0.008, 4.729, 19.26]]}, "structure_after_r2SCAN": {"cell_angstrom": [10.5, 10.5, 29.0], "elements": "O O O O O Si Si O O O O O O O Si O O Si O O O Si Si Si Si O O Si O O O Si O Si O O O O O O O Si O O O Si O Si O O Si Si O O Si O Si O O Si Si O O O Si O Si O O Si O Si Hf Hf Hf Hf Hf O O O O Hf O O Hf O Hf Hf Hf O O O O Hf O Hf O O O O O O O O O O O O O O O Hf Hf O Hf O Hf O O O Hf O Hf O O O O Hf O Hf O Hf Hf Hf O O O O O O O O O Hf O Y O O Tc O O Tc O O O O O Y", "tags": "11101111001111100001111010001011000001101101100001000001001011000110000121212121212221212211122211122221221121121221221211112211111121221221221111111111111111", "positions_angstrom": [[5.621, 9.009, 14.15], [2.529, 7.549, 10.579], [2.415, 4.89, 10.177], [6.349, 4.383, 5.942], [6.863, 8.98, 9.405], [1.793, 5.117, 13.798], [3.075, 6.105, 11.095], [4.709, 6.075, 11.231], [3.03, 7.819, 6.294], [0.044, 4.913, 8.673], [2.626, 10.178, 10.588], [10.259, 0.321, 10.164], [-0.165, 10.308, 15.993], [7.247, 4.955, 11.352], [5.274, 10.547, 13.788], [4.617, 9.996, 6.463], [5.6, 1.878, 5.948], [1.66, 4.864, 8.729], [2.139, 3.711, 7.697], [2.467, 5.888, 12.572], [7.802, 10.174, 11.462], [7.659, 3.468, 10.924], [2.496, 8.872, 9.637], [7.954, 4.515, 6.206], [6.315, 6.235, 10.95], [3.749, 8.804, 8.643], [10.024, 2.492, 7.628], [2.183, 3.877, 6.076], [6.442, 2.83, 10.123], [4.959, 3.397, 8.022], [4.473, 10.698, 12.374], [1.534, 2.198, 13.364], [3.728, 3.622, 5.646], [8.817, 10.15, 6.343], [9.662, 0.844, 5.611], [1.021, 2.878, 5.48], [1.15, 9.013, 8.641], [4.674, 2.894, 15.257], [6.412, 6.365, 9.341], [2.187, 6.271, 8.134], [8.54, 5.685, 17.224], [3.604, 1.751, 15.641], [5.723, 0.973, 8.421], [9.328, 8.465, 10.076], [6.473, 1.077, 13.848], [6.803, 7.678, 8.493], [1.872, 5.429, 5.667], [10.202, 9.527, 9.125], [5.679, 7.827, 7.324], [2.21, 1.863, 14.794], [5.149, 3.364, 6.394], [10.038, 2.383, 6.0], [9.385, 9.998, 7.844], [8.171, 4.303, 7.822], [5.798, 0.552, 6.839], [4.067, 1.846, 10.165], [9.48, 3.697, 8.57], [8.848, 3.365, 5.46], [2.552, 1.92, 12.148], [4.233, 8.568, 7.129], [7.824, 8.777, 10.71], [9.038, 3.224, 10.048], [7.244, 10.468, 6.459], [8.555, 5.945, 5.69], [9.135, 7.288, 6.409], [2.924, 8.338, 17.124], [5.257, 2.295, 9.19], [8.223, 7.359, 7.768], [0.26, 7.228, 6.587], [1.817, 6.752, 6.622], [8.934, 8.699, 5.608], [3.451, 0.878, 11.313], [0.307, 1.73, 22.937], [4.158, 5.234, 19.286], [2.901, 3.48, 21.852], [7.038, 7.125, 17.919], [8.15, 6.98, 21.828], [2.98, 3.507, 19.754], [1.785, 5.228, 21.556], [8.947, 2.01, 15.017], [7.03, 5.23, 21.544], [2.338, 8.748, 18.997], [4.272, 3.484, 23.325], [6.714, 10.474, 23.362], [5.566, 1.728, 22.948], [8.283, 10.404, 19.713], [2.902, 6.981, 21.849], [9.285, 0.923, 11.77], [8.148, 10.479, 21.828], [1.458, 3.477, 23.373], [3.312, 1.709, 17.23], [9.088, 10.048, 13.541], [3.562, 5.417, 17.361], [5.567, 5.229, 22.945], [9.516, 3.479, 23.304], [0.311, 5.227, 22.938], [0.342, 3.181, 18.871], [0.794, 6.18, 14.604], [2.799, 4.786, 15.019], [4.311, 1.736, 21.366], [4.312, 8.73, 21.365], [6.715, 6.98, 23.359], [1.457, 6.98, 23.365], [5.87, 1.257, 18.372], [7.031, 8.729, 21.541], [9.558, 1.733, 21.347], [5.846, 8.882, 17.676], [5.856, 4.869, 13.853], [9.559, 8.734, 21.349], [9.106, 7.429, 15.256], [0.676, 7.568, 18.812], [5.568, 8.727, 22.943], [4.907, 5.035, 15.455], [6.715, 3.481, 23.361], [0.31, 8.731, 22.936], [5.308, 3.536, 19.048], [2.9, 10.483, 21.848], [4.271, 10.483, 23.32], [5.867, 6.168, 19.06], [1.456, 10.48, 23.369], [9.884, 1.605, 19.235], [8.472, 6.972, 19.652], [3.968, 1.851, 19.097], [3.133, 10.517, 19.658], [9.517, 6.981, 23.303], [4.271, 6.981, 23.325], [0.478, 5.577, 16.96], [7.238, 10.368, 17.961], [3.078, 7.016, 19.718], [2.29, 6.468, 16.345], [0.238, 1.32, 13.061], [9.64, 8.708, 19.293], [8.148, 3.48, 21.829], [6.977, 3.055, 18.145], [1.783, 1.732, 21.554], [9.559, 5.228, 21.351], [8.306, 3.535, 19.596], [1.786, 8.733, 21.555], [4.309, 5.234, 21.366], [6.017, 6.765, 16.201], [9.515, 10.485, 23.302], [7.03, 1.729, 21.55], [3.755, 7.003, 15.077], [4.848, 8.434, 15.865], [7.133, 7.534, 11.536], [6.964, 3.094, 14.274], [1.071, 3.766, 13.317], [6.654, 3.961, 16.43], [9.01, 10.798, 15.089], [7.555, 10.252, 15.901], [0.439, 10.31, 19.083], [9.587, 5.906, 15.741], [8.448, 8.678, 17.716], [8.455, 1.576, 17.734], [4.264, 0.277, 15.159], [8.95, 4.713, 14.724], [8.092, 2.593, 12.214], [-0.509, 5.137, 19.126]]}, "run_times": ["melt and quench of 2 cells with the learned potential PET-MAD, 64 runs (158 atoms): 2,080 to 5,128 s each on 4 vCPUs (AMD EPYC, Intel Xeon).", "r²SCAN relaxation, 128 runs (158 atoms): 125 to 677 s each on 16 vCPUs (AMD EPYC, Intel Xeon).", "HSE06 single point, 3 runs (158 atoms): 720 to 1,061 s each on 16 vCPUs (AMD EPYC)."]}